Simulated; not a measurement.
{"formula": "Ta6WRu3", "space_group": "P2_1/m", "property": "electric field gradients and quadrupole couplings", "method": {"name": "r²SCAN", "program": "dft", "known_error": "In our tests on 74 crystals, 83 quadrupole couplings of various elements lay typically 10% from the measured ones, and within 25% four times in five, though small ones can be far off."}, "notes": ["The gradients are for atoms at rest. Vzz is the tensor's principal value of largest size. A coupling is the size of eQVzz/h, for the isotope's tabulated quadrupole moment Q (Stone, IAEA, INDC(NDS)-0833, 2021). A site's number counts its element's sites in the structure's order.", "Spin–orbit coupling is left out, which can move the gradients at and beside Ta and W. In our tests it moved some heavy elements' by next to nothing, and Bi's in Bi₂Se₃ by over half.", "We haven't compared a gradient at W with measurement, so the known error doesn't cover it."], "caution": "Some of these results are doubtful; see the notes after them.", "values": {"sites": {"Ta1": {"Vzz_1e21_V_per_m2": 1.56, "asymmetry": 0.12, "isotope": "181Ta", "quadrupole_coupling_size_MHz": 119, "highest_NQR_line_MHz": 25.5}, "Ta2": {"Vzz_1e21_V_per_m2": 3.59, "asymmetry": 0.58, "isotope": "181Ta", "quadrupole_coupling_size_MHz": 275, "highest_NQR_line_MHz": 56.9}, "Ta3": {"Vzz_1e21_V_per_m2": 7.83, "asymmetry": 0.07, "isotope": "181Ta", "quadrupole_coupling_size_MHz": 600, "highest_NQR_line_MHz": 129}, "Ta4": {"Vzz_1e21_V_per_m2": 4.01, "asymmetry": 0.56, "isotope": "181Ta", "quadrupole_coupling_size_MHz": 307, "highest_NQR_line_MHz": 63.6}, "Ta5": {"Vzz_1e21_V_per_m2": 3.34, "asymmetry": 0.28, "isotope": "181Ta", "quadrupole_coupling_size_MHz": 256, "highest_NQR_line_MHz": 54.5}, "Ta6": {"Vzz_1e21_V_per_m2": -3.71, "asymmetry": 0.95, "isotope": "181Ta", "quadrupole_coupling_size_MHz": 285, "highest_NQR_line_MHz": 55.1}, "W": {"Vzz_1e21_V_per_m2": 19.3, "asymmetry": 0.15}, "Ru1": {"Vzz_1e21_V_per_m2": -3.01, "asymmetry": 0.05, "Vzz_axis": "at 56° to its shortest bond (to Ta)", "isotope": "101Ru", "quadrupole_coupling_size_MHz": 33.5, "highest_NQR_line_MHz": 10.0}, "Ru2": {"Vzz_1e21_V_per_m2": -1.2, "asymmetry": 0.03, "Vzz_axis": "at 80° to its shortest bond (to Ta)", "isotope": "101Ru", "quadrupole_coupling_size_MHz": 13.3, "highest_NQR_line_MHz": 4.0}, "Ru3": {"Vzz_1e21_V_per_m2": -6.78, "asymmetry": 0.04, "Vzz_axis": "at 56° to its shortest bond (to Ta)", "isotope": "101Ru", "quadrupole_coupling_size_MHz": 75.4, "highest_NQR_line_MHz": 22.6}}}, "structure": {"cell": {"a": 7.837, "b": 4.505, "c": 9.594, "beta": 105.67}, "sites": [["Ta", "2e", 0.0486, 0.25, 0.3999], ["Ta", "2e", 0.2515, 0.25, 1.0002], ["Ta", "2e", 0.3478, 0.25, 0.3028], ["Ta", "2e", 0.4478, 0.25, 0.6008], ["Ta", "2e", 0.6502, 0.25, 0.1993], ["Ta", "2e", 0.8511, 0.25, 0.8007], ["W", "2e", 0.5493, 0.25, 0.8986], ["Ru", "2e", 0.1447, 0.25, 0.6987], ["Ru", "2e", 0.7581, 0.25, 0.4974], ["Ru", "2e", 0.9494, 0.25, 0.1008]], "relaxed_in": "r²SCAN", "starting_structure": "a calculated one from the Alexandria database"}, "ground_state": {"method": "r²SCAN", "program": "dft", "energy_above_hull_meV_per_atom": 10, "magnetic_order": "none"}, "notes_on_the_results": {"notes": ["At Ru1, a coarser mesh of k-points changes the gradient by 6%.", "At Ru2, a coarser mesh of k-points changes the gradient by 15%.", "By Löwdin's projections, Ru1's d orbitals hold 7.33 electrons, and dxy + dx²−y² − (dxz + dyz)/2 − dz² is +0.01, with z along the axis of Vzz; Ru2's d orbitals hold 7.28 electrons, and dxy + dx²−y² − (dxz + dyz)/2 − dz² is −0.01, with z along the axis of Vzz; Ru3's d orbitals hold 7.32 electrons, and dxy + dx²−y² − (dxz + dyz)/2 − dz² is +0.01, with z along the axis of Vzz. These counts move charge from anions to cations, so they compare only between sites with like neighbours, and to about 0.03 electron. A positive imbalance makes Vzz more positive, but uneven p orbitals, which aren't counted, often outweigh it.", "At Ta1, Ta2, Ta3, Ta4, Ta5, Ta6 and W, a coarser mesh of k-points may change the gradient by up to a quarter, or by 0.04 × 10²¹ V/m² where it is small.", "Where the asymmetry is near 1, Vzz's sign and axis say little."]}, "run_times": {"this_property": ["r²SCAN single point with electric field gradients, 2 runs (20 atoms): 40 s (280 k-points) and 70 s (576 k-points) on 16 vCPUs (Intel Xeon).", "r²SCAN single point (20 atoms, 280 k-points): 55 s on 16 vCPUs (Intel Xeon).", "Together these used 44 vCPU-minutes."]}}